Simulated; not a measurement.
{"formula": "CsBrF4", "space_group": "Immm", "property": "shifts of the vibrations at Γ with pressure", "method": {"name": "harmonic modes at Γ, from force constants by perturbation theory in r²SCAN, in cells with 2% less and more volume, with the shape and atoms relaxed", "program": "The DFT code, with our own scripts for the modes and their slopes", "known_error": "In our tests on 14 insulators without moments, half of 62 measured slopes, all under 10 cm⁻¹ per GPa, were met within 0.4, and nine in ten within 1.1."}, "notes": ["A Grüneisen parameter is −d ln ν/d ln V, and a slope is that times the frequency over the bulk modulus, both at zero pressure and 0 K.", "Under 50 cm⁻¹ neither a Grüneisen parameter nor a slope counts as a value, since a small error in the forces can change them much.", "In our tests, two codes' Grüneisen parameters differed by up to 0.15 for lines above 170 cm⁻¹, and mostly by up to 0.4 for those from 90 to 150, and none under 90 was compared. For a line near 90 cm⁻¹ that pressure softens fast, they were −5.9 and −4.4.", "Polar modes are taken at their transverse frequencies.", "The remaining notes are on the crystal's structure and ground state.", "The gap of a halide in r²SCAN is typically 25 to 35% too narrow, by our tests."], "structure": {"cell": {"a": 5.538, "b": 6.924, "c": 12.302}, "sites": [["Cs", "4i", 0, 0, 0.2164], ["Br", "2b", 0, 0.5, 0.5], ["Br", "2d", 0.5, 0, 0.5], ["F", "4g", 0, 0.2247, 0], ["F", "4j", 0.5, 0, 0.3436], ["F", "8l", 0, 0.308, 0.3881]], "relaxed_in": "r²SCAN", "starting_structure": "a calculated one from the Materials Project"}, "values": {"highest_mode_slope_cm-1_per_GPa": 5.6, "highest_mode_gruneisen_parameter": 0.19, "least_gruneisen_parameter_of_modes_from_50_cm-1": -0.04, "modes": [{"frequency_cm-1": 41, "symmetry": "B3g", "allowed_in": "Raman", "gruneisen_parameter": null, "slope_cm-1_per_GPa": null, "kinetic_energy_and_motion": "F 60%, Cs 40%; turns BrF₄ groups"}, {"frequency_cm-1": 51, "symmetry": "B2g", "allowed_in": "Raman", "gruneisen_parameter": 1.4, "slope_cm-1_per_GPa": 4.0, "kinetic_energy_and_motion": "Cs 94%"}, {"frequency_cm-1": 56, "symmetry": "B2u", "allowed_in": "infrared", "gruneisen_parameter": 3.0, "slope_cm-1_per_GPa": 9.7, "kinetic_energy_and_motion": "Cs 36%, F 35%, Br 29%; shifts BrF₄ groups"}, {"frequency_cm-1": 62, "symmetry": "B3u", "allowed_in": "infrared", "gruneisen_parameter": 3.7, "slope_cm-1_per_GPa": 12.9, "kinetic_energy_and_motion": "Cs 54%, Br 24%, F 22%"}, {"frequency_cm-1": 64, "symmetry": "B3g", "allowed_in": "Raman", "gruneisen_parameter": 2.4, "slope_cm-1_per_GPa": 8.7, "kinetic_energy_and_motion": "F 66%, Cs 34%; turns BrF₄ groups"}, {"frequency_cm-1": 66, "symmetry": "Ag", "allowed_in": "Raman", "gruneisen_parameter": 2.5, "slope_cm-1_per_GPa": 9.2, "kinetic_energy_and_motion": "Cs 100%"}, {"frequency_cm-1": 68, "symmetry": "B1g", "allowed_in": "Raman", "gruneisen_parameter": 4.6, "slope_cm-1_per_GPa": 17.4, "kinetic_energy_and_motion": "F 100%; turns BrF₄ groups"}, {"frequency_cm-1": 70, "symmetry": "B2u", "allowed_in": "infrared", "gruneisen_parameter": 2.7, "slope_cm-1_per_GPa": 10.7, "kinetic_energy_and_motion": "F 45%, Br 38%, Cs 18%; shifts BrF₄ groups"}, {"frequency_cm-1": 81, "symmetry": "B1u", "allowed_in": "infrared", "gruneisen_parameter": 1.6, "slope_cm-1_per_GPa": 7.3, "kinetic_energy_and_motion": "Br 54%, F 44%; shifts BrF₄ groups"}, {"frequency_cm-1": 84, "symmetry": "B2g", "allowed_in": "Raman", "gruneisen_parameter": 3.2, "slope_cm-1_per_GPa": 14.9, "kinetic_energy_and_motion": "F 100%; turns BrF₄ groups"}, {"frequency_cm-1": 85, "symmetry": "B3u", "allowed_in": "infrared", "gruneisen_parameter": 3.5, "slope_cm-1_per_GPa": 16.8, "kinetic_energy_and_motion": "Br 57%, F 43%; shifts BrF₄ groups"}, {"frequency_cm-1": 85, "symmetry": "B1u", "allowed_in": "infrared", "gruneisen_parameter": 2.7, "slope_cm-1_per_GPa": 12.9, "kinetic_energy_and_motion": "Cs 51%, F 28%, Br 21%"}, {"frequency_cm-1": 86, "symmetry": "B3g", "allowed_in": "Raman", "gruneisen_parameter": 1.6, "slope_cm-1_per_GPa": 8.0, "kinetic_energy_and_motion": "F 73%, Cs 27%; turns BrF₄ groups"}, {"frequency_cm-1": 103, "symmetry": "B2g", "allowed_in": "Raman", "gruneisen_parameter": 3.4, "slope_cm-1_per_GPa": 19.4, "kinetic_energy_and_motion": "F 94%; turns BrF₄ groups"}, {"frequency_cm-1": 123, "symmetry": "B1g", "allowed_in": "Raman", "gruneisen_parameter": 2.4, "slope_cm-1_per_GPa": 16.5, "kinetic_energy_and_motion": "F 100%; turns BrF₄ groups"}, {"frequency_cm-1": 159, "symmetry": "B2u", "allowed_in": "infrared", "gruneisen_parameter": 0.5, "slope_cm-1_per_GPa": 4.7, "kinetic_energy_and_motion": "F 86%; bends BrF₄ groups"}, {"frequency_cm-1": 176, "symmetry": "B2u", "allowed_in": "infrared", "gruneisen_parameter": 0.35, "slope_cm-1_per_GPa": 3.5, "kinetic_energy_and_motion": "F 88%; bends BrF₄ groups"}, {"frequency_cm-1": 191, "symmetry": "Au", "allowed_in": "neither Raman nor infrared", "gruneisen_parameter": 0.74, "slope_cm-1_per_GPa": 7.9, "kinetic_energy_and_motion": "F 100%; bends BrF₄ groups"}, {"frequency_cm-1": 196, "symmetry": "B1u", "allowed_in": "infrared", "gruneisen_parameter": 0.4, "slope_cm-1_per_GPa": 4.4, "kinetic_energy_and_motion": "F 93%; bends BrF₄ groups"}, {"frequency_cm-1": 201, "symmetry": "B3u", "allowed_in": "infrared", "gruneisen_parameter": 0.89, "slope_cm-1_per_GPa": 10.1, "kinetic_energy_and_motion": "F 98%; bends BrF₄ groups"}, {"frequency_cm-1": 204, "symmetry": "B1u", "allowed_in": "infrared", "gruneisen_parameter": 0.17, "slope_cm-1_per_GPa": 1.9, "kinetic_energy_and_motion": "F 90%; bends BrF₄ groups"}, {"frequency_cm-1": 229, "symmetry": "Ag", "allowed_in": "Raman", "gruneisen_parameter": 0.12, "slope_cm-1_per_GPa": 1.5, "kinetic_energy_and_motion": "F 100%; bends BrF₄ groups"}, {"frequency_cm-1": 237, "symmetry": "B3g", "allowed_in": "Raman", "gruneisen_parameter": 0.33, "slope_cm-1_per_GPa": 4.4, "kinetic_energy_and_motion": "F 100%; bends BrF₄ groups"}, {"frequency_cm-1": 303, "symmetry": "B3u", "allowed_in": "infrared", "gruneisen_parameter": 0.13, "slope_cm-1_per_GPa": 2.2, "kinetic_energy_and_motion": "F 52%, Br 48%; bends BrF₄ groups"}, {"frequency_cm-1": 320, "symmetry": "B3u", "allowed_in": "infrared", "gruneisen_parameter": 0.2, "slope_cm-1_per_GPa": 3.5, "kinetic_energy_and_motion": "F 58%, Br 42%; bends BrF₄ groups"}, {"frequency_cm-1": 424, "symmetry": "Ag", "allowed_in": "Raman", "gruneisen_parameter": 0.21, "slope_cm-1_per_GPa": 5.0, "kinetic_energy_and_motion": "F 100%; stretches Br–F antisymmetrically"}, {"frequency_cm-1": 425, "symmetry": "B3g", "allowed_in": "Raman", "gruneisen_parameter": 0.23, "slope_cm-1_per_GPa": 5.5, "kinetic_energy_and_motion": "F 100%; stretches Br–F antisymmetrically"}, {"frequency_cm-1": 425, "symmetry": "B2u", "allowed_in": "infrared", "gruneisen_parameter": 0.11, "slope_cm-1_per_GPa": 2.7, "kinetic_energy_and_motion": "F 60%, Br 40%; stretches Br–F antisymmetrically"}, {"frequency_cm-1": 451, "symmetry": "B1u", "allowed_in": "infrared", "gruneisen_parameter": 0.05, "slope_cm-1_per_GPa": 1.2, "kinetic_energy_and_motion": "F 59%, Br 41%; stretches Br–F antisymmetrically"}, {"frequency_cm-1": 455, "symmetry": "B1u", "allowed_in": "infrared", "gruneisen_parameter": -0.04, "slope_cm-1_per_GPa": -0.9, "kinetic_energy_and_motion": "F 61%, Br 39%; stretches Br–F antisymmetrically"}, {"frequency_cm-1": 482, "symmetry": "B2u", "allowed_in": "infrared", "gruneisen_parameter": 0.2, "slope_cm-1_per_GPa": 5.4, "kinetic_energy_and_motion": "F 59%, Br 41%; stretches Br–F antisymmetrically"}, {"frequency_cm-1": 509, "symmetry": "Ag", "allowed_in": "Raman", "gruneisen_parameter": 0.22, "slope_cm-1_per_GPa": 6.3, "kinetic_energy_and_motion": "F 100%; stretches Br–F symmetrically"}, {"frequency_cm-1": 513, "symmetry": "Ag", "allowed_in": "Raman", "gruneisen_parameter": 0.19, "slope_cm-1_per_GPa": 5.6, "kinetic_energy_and_motion": "F 100%; stretches Br–F symmetrically"}], "bulk_modulus_GPa": 18, "percent_change_of_axes_for_1_percent_of_volume": {"a": 0.56, "b": 0.38, "c": 0.05}}, "ground_state": {"method": "r²SCAN", "program": "dft", "energy_above_hull_meV_per_atom": 0, "magnetic_order": "none"}, "notes_on_the_results": {"notes": ["A separate calculation of its harmonic spectrum, by frozen waves, found no imaginary mode at its own wavevectors."]}, "run_times": {"this_property": ["r²SCAN relaxation in a fixed cell, 6 runs (12 atoms, 147 k-points): from 7 s (2 steps) to 11 s (4 steps) on 16 vCPUs (AMD EPYC), summing to 49 s.", "r²SCAN DFPT Γ-point phonons with their ground state, 3 runs (12 atoms, 48 k-points): 14 to 20 s each on 16 vCPUs, summing to 50 s.", "Together these used 26 vCPU-minutes."]}}